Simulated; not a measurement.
{"series": "Ions by the loss of F from GeMeFₙ, in the gas", "what_changes": "the number of F ligands, n", "about": "These values are gathered from the members' own records, and the series may have further members that aren't given here. A pair of members is compared in the methods that have both. The methods disagree on it if two put it in opposite orders, each by more than any stated margin, and it's otherwise too close to tell if one is within that margin. Signs are counted likewise. A percentage is null where the mean size is within the margin. Agreement between methods doesn't show that they're right.", "quantities": [{"quantity": "the threshold at 0 K of dissociative attachment, with the electron on what is lost, in eV", "methods_and_checks": ["A threshold is the least energy that an electron has to bring for the parts at rest, with no barrier or resonance calculated, and a negative one means that the step gives out energy. Single points in PySCF, in a triple-zeta basis with diffuse functions (quadruple zeta for CCSD(T)), on ωB97X-D3(BJ) structures, with a shared spin–orbit shift and, unless the value is vertical, zero-point energy. A member may never have been made. Each ion has the lowest form that any start reached. Other isomers weren't searched for, and may lie lower. Thresholds of attachment aren't checked against measurements."], "members": [{"member": "e⁻ + GeMeF → GeMe + F⁻", "ωB97M-V": 2.12, "PBE0-D3(BJ)": 2.09, "r²SCAN-D4": 2.15, "B2GP-PLYP-D3(BJ)": 2.08, "CCSD(T)": 2.12}, {"member": "e⁻ + GeMeF2 → GeMeF + F⁻", "ωB97M-V": 0.46, "PBE0-D3(BJ)": 0.63, "r²SCAN-D4": 0.78, "B2GP-PLYP-D3(BJ)": 0.52, "CCSD(T)": 0.52}, {"member": "e⁻ + GeMeF3 → GeMeF2 + F⁻", "ωB97M-V": 2.14, "PBE0-D3(BJ)": 2.13, "r²SCAN-D4": 2.14, "B2GP-PLYP-D3(BJ)": 2.17, "CCSD(T)": 2.31}], "agreement": {"margin": 0.05, "all methods": {"on_each_member's_sign": {"agree": 3, "disagree": 0}, "on_each_pair's_order": {"agree": 2, "disagree": 0, "too_close_to_tell": 1}}, "PBE0-D3(BJ) against ωB97M-V": {"on_each_member's_sign": {"agree": 3, "disagree": 0}, "on_each_pair's_order": {"agree": 2, "disagree": 0, "too_close_to_tell": 1}, "mean_difference": 0.0433, "mean_absolute_difference_as_percent_of_the_mean_size": 4.4, "mean_absolute_difference_in_changes_between_members_as_percent_of_their_mean_size": 11.9}, "r²SCAN-D4 against ωB97M-V": {"on_each_member's_sign": {"agree": 3, "disagree": 0}, "on_each_pair's_order": {"agree": 2, "disagree": 0, "too_close_to_tell": 1}, "mean_difference": 0.117, "mean_absolute_difference_as_percent_of_the_mean_size": 7.4, "mean_absolute_difference_in_changes_between_members_as_percent_of_their_mean_size": 19.0}, "B2GP-PLYP-D3(BJ) against ωB97M-V": {"on_each_member's_sign": {"agree": 3, "disagree": 0}, "on_each_pair's_order": {"agree": 2, "disagree": 0, "too_close_to_tell": 1}, "mean_difference": 0.0167, "mean_absolute_difference_as_percent_of_the_mean_size": 2.8, "mean_absolute_difference_in_changes_between_members_as_percent_of_their_mean_size": 6.0}, "CCSD(T) against ωB97M-V": {"on_each_member's_sign": {"agree": 3, "disagree": 0}, "on_each_pair's_order": {"agree": 2, "disagree": 0, "too_close_to_tell": 1}, "mean_difference": 0.0767, "mean_absolute_difference_as_percent_of_the_mean_size": 4.9, "mean_absolute_difference_in_changes_between_members_as_percent_of_their_mean_size": 10.1}}}, {"quantity": "the threshold at 0 K of dissociative ionisation, in eV", "methods_and_checks": ["A threshold is the least energy that an electron has to bring for the parts at rest, with no barrier or resonance calculated, and a negative one means that the step gives out energy. Single points in PySCF, in a triple-zeta basis with diffuse functions (quadruple zeta for CCSD(T)), on ωB97X-D3(BJ) structures, with a shared spin–orbit shift and, unless the value is vertical, zero-point energy. A member may never have been made. Each ion has the lowest form that any start reached. Other isomers weren't searched for, and may lie lower. The check that follows covers only the members that are marked as within it. On 16 measured thresholds of dissociative ionisation (of halomethanes, three hydrides and three carbonyls), ωB97M-V is off by a mean of 0.25 eV (2.1%), which passes the limit of 3% that was set beforehand, as do its trends."], "members": [{"member": "e⁻ + GeMeF → GeMe⁺ + F + 2 e⁻", "ωB97M-V": 12.35, "PBE0-D3(BJ)": 12.33, "r²SCAN-D4": 12.56, "B2GP-PLYP-D3(BJ)": 12.39, "CCSD(T)": 12.47}, {"member": "e⁻ + GeMeF2 → GeMeF⁺ + F + 2 e⁻", "ωB97M-V": 12.82, "PBE0-D3(BJ)": 12.78, "r²SCAN-D4": 12.94, "B2GP-PLYP-D3(BJ)": 12.86, "CCSD(T)": 12.97}, {"member": "e⁻ + GeMeF3 → GeMeF2⁺ + F + 2 e⁻", "ωB97M-V": 13.72, "PBE0-D3(BJ)": 13.63, "r²SCAN-D4": 13.78, "B2GP-PLYP-D3(BJ)": 13.76, "CCSD(T)": 13.88}], "agreement": {"margin": 0.05, "all methods": {"on_each_member's_sign": {"agree": 3, "disagree": 0}, "on_each_pair's_order": {"agree": 3, "disagree": 0}}, "PBE0-D3(BJ) against ωB97M-V": {"on_each_member's_sign": {"agree": 3, "disagree": 0}, "on_each_pair's_order": {"agree": 3, "disagree": 0}, "mean_difference": -0.05, "mean_absolute_difference_as_percent_of_the_mean_size": 0.4, "mean_absolute_difference_in_changes_between_members_as_percent_of_their_mean_size": 5.1}, "r²SCAN-D4 against ωB97M-V": {"on_each_member's_sign": {"agree": 3, "disagree": 0}, "on_each_pair's_order": {"agree": 3, "disagree": 0}, "mean_difference": 0.13, "mean_absolute_difference_as_percent_of_the_mean_size": 1.0, "mean_absolute_difference_in_changes_between_members_as_percent_of_their_mean_size": 10.9}, "B2GP-PLYP-D3(BJ) against ωB97M-V": {"on_each_member's_sign": {"agree": 3, "disagree": 0}, "on_each_pair's_order": {"agree": 3, "disagree": 0}, "mean_difference": 0.04, "mean_absolute_difference_as_percent_of_the_mean_size": 0.3, "mean_absolute_difference_in_changes_between_members_as_percent_of_their_mean_size": 0.0}, "CCSD(T) against ωB97M-V": {"on_each_member's_sign": {"agree": 3, "disagree": 0}, "on_each_pair's_order": {"agree": 3, "disagree": 0}, "mean_difference": 0.143, "mean_absolute_difference_as_percent_of_the_mean_size": 1.1, "mean_absolute_difference_in_changes_between_members_as_percent_of_their_mean_size": 2.9}}}, {"quantity": "the threshold at 0 K of dissociative attachment, with the electron on what remains, in eV", "methods_and_checks": ["A threshold is the least energy that an electron has to bring for the parts at rest, with no barrier or resonance calculated, and a negative one means that the step gives out energy. Single points in PySCF, in a triple-zeta basis with diffuse functions (quadruple zeta for CCSD(T)), on ωB97X-D3(BJ) structures, with a shared spin–orbit shift and, unless the value is vertical, zero-point energy. A member may never have been made. Each ion has the lowest form that any start reached. Other isomers weren't searched for, and may lie lower. Thresholds of attachment aren't checked against measurements."], "members": [{"member": "e⁻ + GeMeF → GeMe⁻ + F", "ωB97M-V": 4.74, "PBE0-D3(BJ)": 4.46, "r²SCAN-D4": 4.47, "B2GP-PLYP-D3(BJ)": 4.69, "CCSD(T)": 4.63}, {"member": "e⁻ + GeMeF2 → GeMeF⁻ + F", "ωB97M-V": 3.21, "PBE0-D3(BJ)": 3.16, "r²SCAN-D4": 3.29, "B2GP-PLYP-D3(BJ)": 3.27, "CCSD(T)": 3.24}, {"member": "e⁻ + GeMeF3 → GeMeF2⁻ + F", "ωB97M-V": 2.95, "PBE0-D3(BJ)": 2.97, "r²SCAN-D4": 3.07, "B2GP-PLYP-D3(BJ)": 3.08, "CCSD(T)": 3.14}], "agreement": {"margin": 0.05, "all methods": {"on_each_member's_sign": {"agree": 3, "disagree": 0}, "on_each_pair's_order": {"agree": 3, "disagree": 0}}, "PBE0-D3(BJ) against ωB97M-V": {"on_each_member's_sign": {"agree": 3, "disagree": 0}, "on_each_pair's_order": {"agree": 3, "disagree": 0}, "mean_difference": -0.103, "mean_absolute_difference_as_percent_of_the_mean_size": 3.2, "mean_absolute_difference_in_changes_between_members_as_percent_of_their_mean_size": 16.8}, "r²SCAN-D4 against ωB97M-V": {"on_each_member's_sign": {"agree": 3, "disagree": 0}, "on_each_pair's_order": {"agree": 3, "disagree": 0}, "mean_difference": -0.0233, "mean_absolute_difference_as_percent_of_the_mean_size": 4.3, "mean_absolute_difference_in_changes_between_members_as_percent_of_their_mean_size": 21.8}, "B2GP-PLYP-D3(BJ) against ωB97M-V": {"on_each_member's_sign": {"agree": 3, "disagree": 0}, "on_each_pair's_order": {"agree": 3, "disagree": 0}, "mean_difference": 0.0467, "mean_absolute_difference_as_percent_of_the_mean_size": 2.2, "mean_absolute_difference_in_changes_between_members_as_percent_of_their_mean_size": 10.1}, "CCSD(T) against ωB97M-V": {"on_each_member's_sign": {"agree": 3, "disagree": 0}, "on_each_pair's_order": {"agree": 3, "disagree": 0}, "mean_difference": 0.0367, "mean_absolute_difference_as_percent_of_the_mean_size": 3.0, "mean_absolute_difference_in_changes_between_members_as_percent_of_their_mean_size": 16.8}}}]}